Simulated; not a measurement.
{"formula": "Sc7Cl12", "space_group": "R3", "property": "surface energy and band edges", "of": {"face": "(1 0 -1 0)", "terminations": ["Cl, with Cl at 0.93 Å, Cl at 1.40 Å, Sc (out of ScCl) at 1.66 Å, Cl at 2.09 Å, Sc at 2.19 Å, Cl at 2.57 Å, ScCl at 2.99 Å and Sc at 3.50 Å beneath it as cut", "Cl, with Cl at 0.90 Å, Cl (out of ScCl) at 1.54 Å, Sc at 1.70 Å, Cl at 1.99 Å, Sc at 2.15 Å, Cl at 2.60 Å, Cl at 2.91 Å, Sc at 3.00 Å and Sc at 3.50 Å beneath it as cut"]}, "method": {"name": "r²SCAN on a slab, with HSE06 for the band edges that are marked so", "program": "dft", "known_error": "Magnets with a gap are untested, and on ten faces of other crystals ionisation energies were on average 0.8 eV too low in r²SCAN and 0.4 eV off in HSE06, and up to 1.7 and 1.1 too low."}, "notes": ["The slab was started in the crystal's magnetic order, and no other was tried at the face.", "The moments are sizes, for each element's outermost atoms, however deep those lie. Each is within a sphere whose radius is about 0.4 of its atom's shortest bond, so a change in that bond at the face changes the value by that alone.", "The cut isn't flat, but goes round some atoms.", "The cut breaks 6.9 Sc–Cl (2.75 to 2.77 Å) bonds per nm², for the two new faces together.", "The slab's two sides differ, so its energy and stress are their means, and any pair of numbers is in the order of the terminations.", "The slab's atoms weren't shaken in DFT, so any distortion that orders the orbitals at the face may have been missed. In our tests with a U on six faces whose ions have a choice of orbitals, shaking lowered two surface energies, by 12 and 23%.", "The slab is bare and stoichiometric. A learned potential (PET-OMat) chose its cut and starting positions, from which r²SCAN relaxed it, with its middle held. A reconstruction may have been missed.", "The remaining notes are on the crystal's structure and ground state.", "r²SCAN can choose the wrong magnetic order, or give one to a crystal that really has none."], "caution": "The crystal's structure or ground state is in some doubt; see the notes after the results.", "values": {"mean_surface_energy_J_per_m2": 0.22, "ionisation_energy_eV": [4.33, 4.34], "electron_affinity_eV": [3.71, 3.72], "ionisation_energy_hse06_eV": [4.61, 4.62], "electron_affinity_hse06_eV": [3.25, 3.26], "mean_tensile_surface_stress_averaged_over_directions_N_per_m": -0.1, "outer_atoms_move_out_from_slab_middle_A": [{"Cl": -0.09}, {"Cl": -0.08}], "moment_within_spheres_of_topmost_atoms_μB": [{"Sc": 0.51}, {"Sc": 0.45}], "their_moment_within_spheres_in_the_crystal_μB": [{"Sc": 0.52}, {"Sc": 0.45}]}, "structure": {"cell": {"a": 13.04, "c": 8.891}, "sites": [["Sc", "3a", 0, 0, 0], ["Sc", "9b", 0.0429, 0.8837, 0.3288], ["Sc", "9b", 0.1636, 0.0444, 0.6254], ["Cl", "9b", 0.0234, 0.439, 0.139], ["Cl", "9b", 0.0482, 0.875, 0.8163], ["Cl", "9b", 0.1032, 0.7466, 0.1521], ["Cl", "9b", 0.1861, 0.0519, 0.1449]], "relaxed_in": "r²SCAN", "starting_structure": "a calculated one from the Materials Project", "slab": {"atoms": 190, "thickness_A": 18.8, "surface_cell": {"a": 13.04, "b": 17.78, "gamma": 90.0}}}, "ground_state": {"method": "r²SCAN", "program": "dft", "energy_above_hull_meV_per_atom": 22, "magnetic_order": "antiferromagnetic"}, "notes_on_the_results": {"notes": ["The remaining notes are on the crystal's structure and ground state.", "The crystal's relaxation began in space group R-3 with 19 atoms in the primitive cell, and didn't keep that symmetry.", "Without a U, the gap in r²SCAN of a compound with moments on an open d shell can be several times too narrow."]}, "run_times": {"this_property": ["The learned potential PET-OMat, first guess at the structure, which DFT may not use (38 atoms): 10 s on 4 vCPUs (Intel Xeon).", "The learned potential PET-OMat, screening and relaxations of candidate slabs, 6 runs: from 10 s (at most 96 atoms) to 6.0 min (at most 200 atoms, 9 faces) on 16 vCPUs, summing to 14 min.", "r²SCAN single point, 10 runs (spin-polarised): from 40 s (76 atoms, 6 k-points, cell with vacuum) to 19 min (38 atoms, 312 k-points) on 16 vCPUs, summing to 43 min.", "r²SCAN single point, 7 runs (spin-polarised, cell with vacuum): from 10 min (190 atoms, 6 k-points) to 39 min (228 atoms, 12 k-points) on 32 vCPUs (Intel Xeon), summing to 2.6 h.", "r²SCAN relaxation in a fixed cell, 4 runs (spin-polarised, cell with vacuum): from 2.2 min (114 atoms, 4 k-points, 5 steps) to 12 min (152 atoms, 2 k-points, 8 steps) on 16 vCPUs, summing to 23 min.", "r²SCAN relaxation in a fixed cell, 3 runs (spin-polarised, cell with vacuum): from 13 min (190 atoms, 4 k-points, 5 steps) to 43 min (152 atoms, 6 k-points, 10 steps) on 32 vCPUs (Intel Xeon), summing to 87 min.", "r²SCAN single point with band energies, 2 runs (spin-polarised): 21 s (38 atoms, 3×3×3 k-mesh, bands at 1 k-point) and 13 min (114 atoms, 6 k-points, bands at 14 k-points, cell with vacuum) on 16 vCPUs (Intel Xeon).", "r²SCAN single point with band energies, 2 runs (spin-polarised, cell with vacuum): 20 min (190 atoms, 6 k-points, bands at 14 k-points) and 54 min (228 atoms, 12 k-points, bands at 10 k-points) on 32 vCPUs (Intel Xeon).", "HSE06 single point (38 atoms, 2×2×2 k-mesh, spin-polarised): 27 s on 32 vCPUs (AMD EPYC).", "HSE06 single point, 2 runs (spin-polarised, cell with vacuum): 17 min (114 atoms, 2 k-points) and 19 min (76 atoms, 4 k-points) on 16 vCPUs (Intel Xeon).", "Together these used 203 vCPU-hours.", "These runs were for 4 cuts of its faces together."]}}